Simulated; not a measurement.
{"property": "core-level binding energies and their shifts (XPS)", "surface": "bare CoSi₂(111), ending in a Si–Co–Si trilayer", "species": "GaCl3 (gallium trichloride), after a reaction on the surface. It is split into Cl2Ga (bonded to the surface's Co and Si) and Cl (bonded to the surface's Co and Si). Within the adsorbate 1 Ga–Cl bond opened.", "structure_from": "r²SCAN+rVV10 in our DFT code relaxed it, after a search with a learned potential. That search was for the whole adsorbate and met this product on the way, so other products may lie lower, and the barrier to it wasn't calculated. In that functional it lies at -2.50 eV from the clean slab and the free adsorbate.", "series": ["Core levels of the products of the adsorption of the compounds MCl3 on bare CoSi₂(111), ending in a Si–Co–Si trilayer, changing the central atom M", "Core levels of the products of the adsorption of GaCl3 on bare silicides and aluminides, changing the compound"], "slab": "The slab was cut from the bulk crystal, with 3 Si–Co–Si trilayers. The lowest is held at the bulk's places. Here its cell has 54 Si, 27 Co, Ga and 3 Cl in all, on 1.10 nm², which makes 0.91 of the added species per nm².", "definition": "A binding energy is the energy that takes one electron out of that atom's core shell, with the other electrons relaxed and the nuclei held, as in the main line of an X-ray photoelectron spectrum (XPS). It counts from the Fermi level. For a shift from a gas, the clean face's work function is added. A shift is this line less the other, so that a positive one is a higher binding energy. Its initial-state part is the change in the depth of the shell's Kohn–Sham level without a hole, and its final-state part is the rest, which is negative where the hole is better screened. Satellites, multiplets and vibrations are left out.", "method": "Plane-wave PAW DFT in VASP 6.6.1, in r²SCAN, RPBE and PBEsol, all on that one structure, with a cutoff of 450 eV, real-space projectors, Gaussian smearing of 0.15 eV, a shifted 3×3 mesh, and the Coulomb kernel cut off across the vacuum. The PAW files are Si_GW, Co, Ga_d and Cl_GW. Each energy is the difference of two self-consistent total energies, with and without the hole (ΔSCF). The hole is spherical and has no spin, and the rest of the core is frozen. The runs have no spin. The electron goes to the Fermi level. Our own classical correction, for a charge and its mirror image with the calculated dipole, takes out the repulsion of the hole's periodic images. Charges are Bader's, from critic2, and count the hole's own. They're only a rough guide to a shift, since a hole makes its atom's basin swell, and the border between two atoms of one element moves easily. So a species' gain of Bader electrons overstates what the hole draws from the slab, most of all where its atom is bonded to the surface. A bond here is a distance within about 0.4 Å of the sum of two covalent radii.", "scale": "The calculation gives only differences, so each functional is made to match one measured line of each element, which no shift depends on: Ga 2p3/2 at 1116.4 eV from the Fermi level in gallium (as given by the X-Ray Data Booklet); Cl 2p3/2 at 207.39 eV in HCl gas (as given by Beach, 1985); Co 2p3/2 at 778.06 eV from the Fermi level in CoTe₂ (as given by Shelke et al., 2025); Si 2p3/2 at 107.1 eV in SiH4 gas (our estimate from the 107.3 eV that Ozaki et al., 2016 give for Si 2p, which we take for the doublet's centre).", "known_errors": "Our lab check was on faces of metals, clean and with atoms or small molecules. r²SCAN missed 19 measured shifts of the substrate's own top atoms by 0.07 eV on average, or 20% of their mean size (RPBE by 0.06 eV and PBEsol by 0.06 eV), and by 0.1 at most, and had the right sign in 15 of the 15 of 0.2 eV or more. It missed 34 binding energies by 0.20 eV on average, or 0.05% (RPBE by 0.26 eV and PBEsol by 0.27 eV), and by 0.7 at most. In a change of those from one species or surface to another it missed by 0.29 eV, or 23% of the changes' mean size. That met our own marks. It had no case like this one, with such a species on this sort of substrate, so these values' errors may be larger. The scale of Ga and Co is set in a metallic crystal, and carries over to other materials less well. On such scales r²SCAN's binding energies of gases were off from measurements by -0.1 to +0.1 eV for Sn, -1.2 to -0.3 eV for Ti, -1.1 to -0.3 eV for Cr, +0.3 to +0.4 eV for Fe and +0.2 to +0.9 eV for Co (at most 0.3%), and no other element was tested. A distance between such a line and another element's has that error too, and shifts between like compounds should be surer. On the molecules by which we chose the PAW files, r²SCAN's shifts differed on average from those of all-electron PySCF, whose whole core relaxes, by 0.04 eV for Ga (2%; 4 molecules; 0.29 eV in the final-state part alone), 0.09 eV for Cl (3%; 7 molecules; 0.03 eV in the final-state part alone), 0.04 eV for Co (5%; 2 molecules; 0.17 eV in the final-state part alone) and 0.18 eV for Si (7%; 6 molecules; 0.11 eV in the final-state part alone). In tests on Al, Cu or Ru, a line moved by 0.02 eV on average and 0.07 at most with the holes twice as far apart, at the same coverage (6 holes, in PBEsol); by 0.01 eV on average and 0.02 at most with a finer k-mesh (6 holes, in PBEsol); by 0.04 eV on average and 0.14 at most with a cutoff of 600 eV and exact projectors (6 holes, in r²SCAN). At the top of a tall species the holes' distance moved one by 0.11 eV. No thicker slab of a metal was tested. No shift of a surface species from a free molecule was checked against measurements, and such a one also has the error of the face's vacuum level. The lines are for this coverage, and include the field of the species in the other cells. In three PBEsol tests outside metals, a quarter of the coverage moved a line by 0.14 to 0.37 eV, or 14 to 27% of the species' change to the vacuum level. A line also depends on its structure: bonds 0.02 Å shorter moved one molecule's Hf 4f by 0.22 eV.", "not_calculated": "The lines of 1 further sort of atom in or beside the species.", "substrate": {"about": "Its own lines are of a hole in a supercell of 81 atoms of the bulk crystal, at the slab's calculated lattice. The scales' crystals have lattices of their own, so even a pure metal's line can differ a little from the one that sets its scale.", "binding_energy_eV": {"Co 2p3/2": {"r²SCAN": 778.54, "RPBE": 778.61, "PBEsol": 778.59}, "Si 2p3/2": {"r²SCAN": 99.39, "RPBE": 99.5, "PBEsol": 99.58}}, "clean_face's_work_function_eV": {"r²SCAN": 5.29, "RPBE": 5.06, "PBEsol": 5.2}, "work_function_with_the_species_in_r²SCAN_eV": 5.35}, "lines": [{"line": "Ga 2p3/2", "atom": "Ga1", "which_is": "Ga in Cl2Ga, bonded to 2 Cl, and to Co and Si of the surface", "atoms_like_it_with_itself": 1, "bond_lengths_ang": {"Cl": [2.11, 2.54], "surface Co": [2.27], "surface Si": [2.64]}, "height_over_the_clean_face's_outermost_heavy_atom_ang": 1.7, "binding_energy_eV": {"r²SCAN": 1117.29, "RPBE": 1117.22, "PBEsol": 1117.19}, "in_r²SCAN": {"bader_charge_without_and_with_the_hole_e": [0.92, 0.86], "species'_gain_of_bader_electrons_with_the_hole": 0.99, "correction_for_the_hole's_images_already_included_eV": -0.01}}, {"line": "Cl 2p3/2", "atom": "Cl2", "which_is": "Cl, bonded to Si and Co of the surface", "atoms_like_it_with_itself": 1, "bond_lengths_ang": {"surface Si": [2.16], "surface Co": [2.4]}, "height_over_the_clean_face's_outermost_heavy_atom_ang": 1.7, "binding_energy_eV": {"r²SCAN": 198.78, "RPBE": 198.81, "PBEsol": 198.86}, "in_r²SCAN": {"bader_charge_without_and_with_the_hole_e": [-0.67, -0.09], "species'_gain_of_bader_electrons_with_the_hole": 0.48, "correction_for_the_hole's_images_already_included_eV": -0.01}}, {"line": "Cl 2p3/2", "atom": "Cl3", "which_is": "Cl in Cl2Ga, bonded to Ga, and to Si of the surface", "atoms_like_it_with_itself": 1, "bond_lengths_ang": {"Ga": [2.54], "surface Si": [2.23]}, "height_over_the_clean_face's_outermost_heavy_atom_ang": 2.2, "binding_energy_eV": {"r²SCAN": 198.69, "RPBE": 198.71, "PBEsol": 198.75}, "in_r²SCAN": {"bader_charge_without_and_with_the_hole_e": [-0.69, -0.07], "species'_gain_of_bader_electrons_with_the_hole": 0.53, "correction_for_the_hole's_images_already_included_eV": -0.02}}, {"line": "Cl 2p3/2", "atom": "Cl4", "which_is": "Cl in Cl2Ga, bonded to Ga", "atoms_like_it_with_itself": 1, "bond_lengths_ang": {"Ga": [2.11]}, "height_over_the_clean_face's_outermost_heavy_atom_ang": 3.6, "binding_energy_eV": {"r²SCAN": 198.63, "RPBE": 198.69, "PBEsol": 198.69}, "in_r²SCAN": {"bader_charge_without_and_with_the_hole_e": [-0.53, 0.07], "species'_gain_of_bader_electrons_with_the_hole": 0.67, "correction_for_the_hole's_images_already_included_eV": -0.12}}, {"line": "Co 2p3/2", "atom": "Co5", "which_is": "surface Co bonded to 7 Si, and to Ga of the species", "atoms_like_it_with_itself": 1, "bond_lengths_ang": {"Si": "2.27 to 2.36", "species Ga": [2.27]}, "height_over_the_clean_face's_outermost_heavy_atom_ang": -0.6, "binding_energy_eV": {"r²SCAN": 778.5, "RPBE": 778.55, "PBEsol": 778.54}, "shifts": [{"from": "the substrate's own line", "eV": {"r²SCAN": -0.04, "RPBE": -0.06, "PBEsol": -0.05}, "initial-state_part_in_r²SCAN_eV": 0.06, "final-state_part_in_r²SCAN_eV": -0.1}], "in_r²SCAN": {"bader_charge_without_and_with_the_hole_e": [-1.09, -0.8], "correction_for_the_hole's_images_already_included_eV": 0.0}}, {"line": "Si 2p3/2", "atom": "Si6", "which_is": "surface Si bonded to 3 Co and 2 Si, and to Cl of the species", "atoms_like_it_with_itself": 1, "bond_lengths_ang": {"Co": [2.25, 2.27, 2.27], "Si": [2.53, 2.56], "species Cl": [2.23]}, "height_over_the_clean_face's_outermost_heavy_atom_ang": 0.0, "binding_energy_eV": {"r²SCAN": 99.67, "RPBE": 99.75, "PBEsol": 99.84}, "shifts": [{"from": "the substrate's own line", "eV": {"r²SCAN": 0.29, "RPBE": 0.25, "PBEsol": 0.26}, "initial-state_part_in_r²SCAN_eV": 0.33, "final-state_part_in_r²SCAN_eV": -0.04}], "in_r²SCAN": {"bader_charge_without_and_with_the_hole_e": [0.91, -0.03], "correction_for_the_hole's_images_already_included_eV": 0.0}}, {"line": "Co 2p3/2", "atom": "Co7", "which_is": "surface Co bonded to 7 Si, and to Cl of the species", "atoms_like_it_with_itself": 1, "bond_lengths_ang": {"Si": "2.27 to 2.37", "species Cl": [2.4]}, "height_over_the_clean_face's_outermost_heavy_atom_ang": -0.5, "binding_energy_eV": {"r²SCAN": 778.32, "RPBE": 778.36, "PBEsol": 778.37}, "shifts": [{"from": "the substrate's own line", "eV": {"r²SCAN": -0.22, "RPBE": -0.24, "PBEsol": -0.22}, "initial-state_part_in_r²SCAN_eV": -0.06, "final-state_part_in_r²SCAN_eV": -0.16}], "in_r²SCAN": {"bader_charge_without_and_with_the_hole_e": [-0.78, -0.55], "correction_for_the_hole's_images_already_included_eV": 0.0}}, {"line": "Si 2p3/2", "atom": "Si8", "which_is": "surface Si bonded to 3 Co and 3 Si, and to Cl of the species", "atoms_like_it_with_itself": 1, "bond_lengths_ang": {"Co": [2.22, 2.22, 2.34], "Si": [2.55, 2.6, 2.61], "species Cl": [2.16]}, "height_over_the_clean_face's_outermost_heavy_atom_ang": -0.1, "binding_energy_eV": {"r²SCAN": 99.48, "RPBE": 99.56, "PBEsol": 99.65}, "shifts": [{"from": "the substrate's own line", "eV": {"r²SCAN": 0.1, "RPBE": 0.06, "PBEsol": 0.08}, "initial-state_part_in_r²SCAN_eV": 0.19, "final-state_part_in_r²SCAN_eV": -0.09}], "in_r²SCAN": {"bader_charge_without_and_with_the_hole_e": [0.95, 0.02], "correction_for_the_hole's_images_already_included_eV": 0.0}}], "agreement_of_the_functionals": {"shifts_whose_sign_they_agree_on": 2, "shifts_whose_sign_they_disagree_on": 0, "other_shifts_within_0.1_eV_of_zero_in_one_or_more": 2, "their_mean_span": "0.03 eV, or 16% of the shifts' mean size"}, "clean_face's_top_atoms'_binding_energies_in_r²SCAN_eV": ["Si bonded to 3 Co and 3 Si, 0.0 Å deep: 98.54", "Co bonded to 7 Si, 0.7 Å deep: 778.24", "Si bonded to 4 Co and 3 Si, 1.4 Å deep: 99.23", "Si bonded to 4 Co, 2.9 Å deep: 99.33"], "structure": {"about": "In Å, with z along the outward normal. The atoms with lines are numbered, and the rest of the species and the slab's nearest atoms follow.", "cell_ang": [[11.259, 0.0, 0.0], [-5.629, 9.75, 0.0], [0.0, 0.0, 22.0]], "atoms": ["Ga1 0.00 0.00 0.00", "Cl2 4.05 0.92 -0.01", "Cl3 1.90 -1.62 0.50", "Cl4 -0.57 0.50 1.97", "Co5 0.28 -0.06 -2.25", "Si6 2.12 -1.27 -1.69", "Co7 4.01 -0.09 -2.18", "Si8 4.02 2.21 -1.74", "Co 2.15 3.20 -2.39", "Co 5.89 3.18 -2.43", "Co 2.15 -3.36 -2.51", "Si 0.30 2.17 -1.68", "Si 4.04 -2.22 -3.09", "Si 2.15 1.02 -3.09", "Si 5.97 -1.21 -1.69", "Si 0.25 -2.21 -3.11", "Si -1.60 0.99 -3.13", "Si -1.68 -1.19 -1.65", "Si 0.27 -0.07 -4.61", "Si 5.88 1.00 -3.11", "Si 4.01 -0.07 -4.55", "Si 4.01 4.32 -3.17"]}, "run_times": ["the ground state of a slab in VASP, in PBEsol and then RPBE and then r²SCAN (85 atoms): 1,129 s on 16 vCPUs (AMD EPYC).", "a core hole of a slab in VASP, in PBEsol and then RPBE and then r²SCAN, 8 runs (85 atoms): 1,297 to 1,998 s each on 16 vCPUs (AMD EPYC, Intel Xeon)."]}